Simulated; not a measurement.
{"formula": "Mg2VRh5B2", "space_group": "P4/mbm", "property": "surface energy and work function", "of": {"face": "(1 1 0)", "termination": "half a plane of V, with MgRh2 at 0.96 Å beneath it as cut"}, "method": {"name": "r²SCAN on a slab", "program": "dft", "known_error": "In our r²SCAN tests on four faces of Fe and Ni, work functions were 0.25 to 1.0 eV too low, and Fe's mean surface energy matched measurement; other magnets' are untested."}, "notes": ["The slab was started in the crystal's magnetic order, and no other was tried at the face.", "The surface stress is rough: in our test on one face of a metal, it went from 0.8 to 1.9 N/m with the mesh and the thickness.", "The moments are sizes, for each element's outermost atoms, however deep those lie. Each is within a sphere whose radius is about 0.4 of its atom's shortest bond, so a change in that bond at the face changes the value by that alone.", "The cut leaves half of one plane on each side, and a face that ends in a whole plane can have very different values.", "The cut breaks 20.9 Mg–Rh (2.80 Å), 20.9 V–Rh (2.57 Å), 10.4 Rh–Rh (3.00 Å) and 5.2 Mg–B (2.64 Å) bonds per nm², for the two new faces together.", "The slab is bare and stoichiometric. A learned potential (PET-OMat) chose its cut and starting positions, from which r²SCAN relaxed it. A reconstruction may have been missed, and no other thickness was tried.", "The remaining notes are on the crystal's structure and ground state.", "r²SCAN can give a metal moments that are too large, or that the real one lacks, and can choose the wrong order."], "caution": "Some of these results are doubtful; see the notes after them.", "values": {"surface_energy_J_per_m2": 2.25, "work_function_eV": 4.23, "tensile_surface_stress_averaged_over_directions_N_per_m": 2.0, "outer_atoms_move_out_from_slab_middle_A": {"V": -0.01}, "moment_within_spheres_of_topmost_atoms_μB": {"V": 2.12}, "their_moment_within_spheres_in_the_crystal_μB": {"V": 0.66}}, "structure": {"cell": {"a": 9.364, "c": 2.897}, "sites": [["Mg", "4g", 0.1765, 0.6765, 0], ["V", "2a", 0, 0, 0], ["Rh", "2c", 0, 0.5, 0.5], ["Rh", "8j", 0.071, 0.2149, 0.5], ["B", "4g", 0.3761, 0.8761, 0]], "relaxed_in": "r²SCAN", "starting_structure": "a calculated one from the Materials Cloud three-dimensional crystals database, as copied in the data set Massive Atomic Diversity", "slab": {"atoms": 40, "thickness_A": 13.2, "surface_cell": {"a": 2.9, "b": 13.24, "gamma": 90.0}}}, "ground_state": {"method": "r²SCAN", "program": "dft", "energy_above_hull_meV_per_atom": 4, "magnetic_order": "antiferromagnetic", "kind_of_order_is_decided_in_this_method": false}, "notes_on_the_results": {"notes": ["The final run, on a finer mesh than the relaxation's, leaves forces of up to 0.13 eV/Å, so the moves are rough.", "Another cut of this face gives 2.29 J/m², as the mean of its two sides.", "Another cut of this face gives 2.23 J/m², as the mean of its two sides.", "The remaining notes are on the crystal's structure and ground state.", "The magnetic order is undecided, since the lowest states are too close to rank with confidence."]}, "run_times": {"this_property": ["The learned potential PET-OMat, first guess at the structure, which DFT may not use (40 atoms): 10 s on 4 vCPUs (Intel Xeon).", "The learned potential PET-OMat, screening and relaxations of candidate slabs, 3 runs (at most 96 atoms): from 69 s to 2.4 min (both of those: 1 face) on 16 vCPUs, summing to 5.5 min.", "r²SCAN relaxation in a fixed cell (80 atoms, 26 k-points, spin-polarised, cell with vacuum, 5 steps): 7.7 min on 16 vCPUs (AMD EPYC).", "r²SCAN relaxation in a fixed cell (80 atoms, 21 k-points, spin-polarised, cell with vacuum, 7 steps): 15 s on one H100 GPU.", "r²SCAN single point, 3 runs (spin-polarised): from 7.0 min (40 atoms, 418 k-points) to 9.6 min (80 atoms, 57 k-points, cell with vacuum) on 16 vCPUs, summing to 24 min.", "r²SCAN single point, 2 runs (spin-polarised): 7 s (40 atoms, 399 k-points) and 11 s (80 atoms, 250 k-points) on one H100 GPU.", "r²SCAN relaxation in a fixed cell, 4 runs (spin-polarised, cell with vacuum): from 67 s (40 atoms, 39 k-points, 5 steps) to 34 min (80 atoms, 26 k-points, 8 steps) on 16 vCPUs (AMD EPYC), summing to 51 min.", "r²SCAN single point, 5 runs (spin-polarised): from 2.1 min (40 atoms, 475 k-points) to 15 min (80 atoms, 38 k-points, cell with vacuum) on 16 vCPUs, summing to 32 min.", "Together these used 32 vCPU-hours and 33 s of an H100.", "These runs were for 6 cuts of its faces together."]}}